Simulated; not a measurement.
{"formula": "Cs3LaAc2S6", "space_group": "C2/m", "property": "orbital make-up of the electronic states", "method": {"name": "r²SCAN+rVV10, with Löwdin's projections of the states", "program": "our DFT code", "known_error": "In our tests on 61 crystals, our DFT code and VASP agreed within 0.05 eV on a centre and 1 point on a share nine times in ten, but another choice of orbitals often changes a share by 10 to 60% of itself, and typically moves a centre by 0.1 eV, or by 0.3 for an early metal's d and 0.7 for a metal's p."}, "notes": ["Our DFT code projects the states on free atoms' orbitals, made orthogonal by Löwdin's method, and our own script averages over energy, so counts and shares are approximate.", "A shell's centre is the mean energy of the middle 80% of its filled states, over all its element's atoms, and its marks are the means around their 10% and 90% points. Its count includes its share of the bonds, so a formally empty shell has one too.", "Energies are from the valence-band top, and states are counted down to −12 eV, or −17 for Cs 5p, La 5d, Ac 6d and S 3p. A shell may have gaps between its marks, so its centre is a mean and needn't be a level. Weight in a distant band can pull a mark far out, and the centre too.", "The shares of the highest filled and the lowest empty state are means over any states that are degenerate with them. Those within 0.3 eV can differ, since a flatter band nearby can outweigh that state.", "The rest of the states lies in shells that aren't named, such as most elements' outer s, or in no orbital, as between the atoms. Most metals' empty p shells aren't projected on, so their neighbours' counts and shares take in part of that weight.", "The empty d shell of Cs isn't projected on, so the other atoms' shares take in part of that weight.", "The d shells of La and Ac are wide enough to take in part of the neighbours' states, so their weight in the filled states can be too high.", "The f shell of La is empty in the free atom, so its count is mixed in from other states, and its weight in the filled states depends much on the projection.", "The f shell of Ac is empty in the free atom, so its count is mixed in from other states, and its weight in the filled states depends much on the projection.", "These states are calculated without spin–orbit coupling, which would split Cs 5p.", "The remaining notes are on the crystal's structure and ground state.", "The gap in r²SCAN+rVV10 is typically 20 to 30% too narrow, by our tests."], "structure": {"cell": {"a": 7.63, "b": 13.215, "c": 8.443, "beta": 107.55}, "sites": [["Cs", "2a", 0, 0, 0], ["Cs", "4g", 0, 0.3326, 0], ["La", "2d", 0, 0.5, 0.5], ["Ac", "4h", 0, 0.1666, 0.5], ["S", "4i", 0.2386, 0, 0.6931], ["S", "8j", 0.2272, 0.3371, 0.6927]], "relaxed_in": "r²SCAN+rVV10", "starting_structure": "a calculated one from the Alexandria database"}, "values": {"filled_shells": {"Cs 5p": {"electrons_per_atom": 6.0, "centre_eV": -7.45, "lower_mark_eV": -7.8, "upper_mark_eV": -7.3}, "La 5d": {"electrons_per_atom": 1.7, "centre_eV": null, "lower_mark_eV": null, "upper_mark_eV": -0.6}, "La 4f": {"electrons_per_atom": 0.2, "centre_eV": -0.42, "lower_mark_eV": -3.3, "upper_mark_eV": -0.1}, "Ac 6d": {"electrons_per_atom": 1.7, "centre_eV": null, "lower_mark_eV": null, "upper_mark_eV": -0.6}, "Ac 5f": {"electrons_per_atom": 0.5, "centre_eV": -1.84, "lower_mark_eV": -10.1, "upper_mark_eV": -0.1}, "S 3p": {"electrons_per_atom": 4.9, "centre_eV": -0.8, "lower_mark_eV": -1.7, "upper_mark_eV": -0.1}}, "shares_within_0.3_eV_of_the_valence_band_top_percent": {"S 3p": 89, "Ac 5f": 4, "Ac 6d": 1, "La 4f": 1, "La 5d": 1, "the rest": 5}, "shares_within_0.3_eV_of_the_conduction_band_bottom_percent": {"Ac 6d": 41, "La 5d": 21, "S 3p": 6, "Ac 5f": 1, "La 4f": 1, "the rest": 30}, "shares_of_the_highest_filled_state_percent": {"S 3p": 91, "Ac 5f": 4, "La 4f": 1, "the rest": 4}, "shares_of_the_lowest_empty_state_percent": {"Ac 6d": 42, "La 5d": 21, "S 3p": 5, "the rest": 31}}, "ground_state": {"method": "r²SCAN+rVV10", "program": "our DFT code", "energy_above_hull_meV_per_atom": 3, "magnetic_order": "none"}, "notes_on_the_results": {"notes": ["Part of La 5d lies far down, among the s bands, which pull its lower mark down to −10.4 eV, and can pull its centre too, which comes out at −2.15 eV, so neither is given as a value.", "Part of Ac 6d lies far down, among the s bands, which pull its lower mark down to −10.7 eV, and can pull its centre too, which comes out at −2.77 eV, so neither is given as a value.", "The highest energy at which Cs 5p holds most of the states is −7.19 eV, and the next band begins 5.05 eV above that."]}, "run_times": {"this_property": ["Our DFT code, r²SCAN+rVV10 single point with density of states (12 atoms, 48 k-points, 567-point k-mesh for the density of states): 30 s on 16 vCPUs (AMD EPYC)."]}}